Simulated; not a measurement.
{"formula": "CaZn2As2", "space_group": "P-3m1", "property": "doping limits", "method": {"name": "r²SCAN supercells of the charged native defects, at one k-point, corrected for their size, and set against HSE06's band edges", "program": "VASP 6.6.1, with our DFT code for the band edges and the permittivity, and pydefect 0.10.1 for the correction", "known_error": "Where two crystals' limits differed by 0.75 eV or more, the one with the lower value had reached the higher measured carrier density in 26 of 26 p-type pairs, mostly against three oxides, and 36 of 47 n-type ones, and in wide gaps the limits can be too hopeful by 0.7 eV or more."}, "notes": ["The limits are from vacancies of Ca, Zn and As; interstitial Ca, Zn and As; the antisites As on Ca, As on Zn, Ca on As and Zn on As. Net charges are in brackets, with any spin. With its electrons paired, each is taken at its usual charges, or, if it has none, at growing charges of both signs, up to one that is too great for it, and beyond 4 only as far as its ions' full charges lead. Unpaired electrons are tried where one of those states has a level for them. A listed state needn't be the defect's stable one anywhere in the gap, and at a high charge may include carriers that the host traps beside it. The supercell has 50 atoms, and its images lie 10.0 Å apart. There, at one mean-value k-point, away from Γ, VASP relaxed 84 defect structures with PBEsol, and then, with r²SCAN, each defect's best at each charge that it held. A relaxation stops, often at its first step in the second functional, once it is predicted to gain under 4 meV more in the first or 8 meV in the second, and that gain is counted. One that runs out of steps may have up to 50 meV left. The size correction (after Kumagai and Oba) uses a static permittivity of 18 to 21 by axis.", "A limit is the Fermi level at which the first of these native defects costs nothing, and says nothing of whether a dopant dissolves or is shallow."], "values": {"host_band_gap_eV": 1.28, "p_type_limit_above_valence_band_eV": -1.09, "n_type_limit_below_conduction_band_eV": 0.29, "growth_for_these_limits": "the best for each doping"}, "structure": {"cell": {"a": 4.146, "c": 6.99}, "sites": [["Ca", "1a", 0, 0, 0], ["Zn", "2d", "1/3", "2/3", 0.3691], ["As", "2d", "1/3", "2/3", 0.7404]], "relaxed_in": "r²SCAN", "starting_structure": "a measured one from the Crystallography Open Database"}, "ground_state": {"method": "r²SCAN", "program": "our DFT code", "energy_above_hull_meV_per_atom": 0, "magnetic_order": "none"}, "notes_on_the_results": {"notes": ["Aligned by the mean electrostatic potential, HSE06's valence-band top lies 0.18 eV below r²SCAN's, and its conduction-band bottom 0.24 eV above r²SCAN's, whose gap is 0.87 eV with the supercell's settings. The chemical potentials are bounded by the crystal's competing phases, calculated in our DFT code with r²SCAN at 0 K. Any lower form of its own formula is ignored.", "p-type limit: −1.09 eV, counted from the valence-band top into the gap, and so inside the band. Only with the Fermi level there would interstitial Ca (2+) and interstitial Zn (2+) cost nothing. This is in the growth that favours p-type doping most, with chemical potentials, counted from the elements at 0 K, of −2.73 eV for Ca, −0.65 eV for Zn and 0.00 eV for As, in equilibrium with elemental As.", "In that growth, with the Fermi level at the valence-band top, the formation energies, in the order in which the donors would pin it, are 2.18 eV for interstitial Ca (2+), 2.18 eV for interstitial Zn (2+), 3.37 eV for interstitial As (3+), 3.80 eV for the As vacancy (3+), 1.34 eV for As on Zn (+), 4.02 eV for Zn on As (3+), 6.97 eV for Ca on As (5+), 6.06 eV for Ca on As (4+, spin 1/2), 1.53 eV for As on Ca (+), 3.19 eV for interstitial As (2+, spin 1/2), 5.53 eV for Ca on As (3+), 3.81 eV for Zn on As (2+, spin 1/2), 2.40 eV for interstitial Zn (+, spin 1/2), 2.56 eV for the As vacancy (+), 3.15 eV for interstitial As (+), 3.47 eV for Zn on As (+) and 6.09 eV for Ca on As (+). Where a defect costs more at a greater charge, by these energies it never takes that charge with the Fermi level in the gap. For Ca on As (2+) there is only a rough estimate from PBEsol, by which it would pin the Fermi level later. Interstitial Ca (2+) has 6 Zn at 2.82 Å, 6 As at 2.89 to 2.91 Å and 2 Ca at 3.56 Å.", "n-type limit: 0.29 eV, counted from the conduction-band bottom into the gap. With the Fermi level there, the Ca vacancy (2−) and the Zn vacancy (2−) cost nothing. By HSE06's edges that is too near the edge to tell whether n-type doping is hindered. This is in the growth that favours n-type doping most, with chemical potentials, counted from the elements at 0 K, of −2.22 eV for Ca, −0.04 eV for Zn and −0.87 eV for As, in equilibrium with solid Ca₄Zn₅₁ from the Materials Project.", "In that growth, with the Fermi level at the conduction-band bottom, the formation energies, in the order in which the acceptors would pin it, are −0.57 eV for the Ca vacancy (2−), −0.57 eV for the Zn vacancy (2−), 1.15 eV for Zn on As (3−), 1.25 eV for the As vacancy (3−), 1.22 eV for Zn on As (2−, spin 1/2), 1.34 eV for the As vacancy (2−, spin 1/2), 2.11 eV for As on Ca (3−), 2.42 eV for As on Ca (2−, spin 1/2), 4.20 eV for interstitial As (3−), 1.58 eV for Zn on As (−), 2.13 eV for the As vacancy (−), 6.69 eV for Ca on As (3−), 2.63 eV for As on Ca (−), 3.07 eV for interstitial As (−), 6.22 eV for Ca on As (2−, spin 1/2) and 5.93 eV for Ca on As (−). Where a defect costs more at a greater charge, by these energies it never takes that charge with the Fermi level in the gap. Around the Ca vacancy (2−), its 6 nearest As (at first 3.00 Å away) move by under 0.05 Å on average, and its 6 nearest Zn (at first 3.52 Å away) move about 0.05 Å inwards.", "The As vacancy (2+), As on Ca (3+), As on Ca (2+), As on Zn (3+), As on Zn (2+), Zn on As (5+) and Zn on As (4+) are left out, since each doesn't hold that charge here, and takes electrons from the valence band or from distant atoms. Interstitial As (2−), As on Ca (5−) and As on Ca (4−) are left out, since each doesn't hold that charge here, and gives electrons to the conduction band or to distant atoms. Whether a defect holds a charge was tested only in PBEsol or r²SCAN, so a state that is left out might be held with the Fermi level between r²SCAN's band edge and HSE06's. The p-type limit lies beyond r²SCAN's own band edge, so such a state could pin the Fermi level sooner. A hole or an electron in a wide orbital that is made of a band's own states is taken to move with that band's edge from r²SCAN to HSE06. The formation energies above include that change, which is 0.35 eV for the As vacancy (3+), 0.35 eV for Ca on As (5+), 0.18 eV for Ca on As (4+, spin 1/2), 0.18 eV for Zn on As (2+, spin 1/2), 0.48 eV for Ca on As (3−) and 0.24 eV for Ca on As (2−, spin 1/2). Far inside a band, a charge state that wasn't calculated can form first. So may one that the defect doesn't hold at the band's edge. Such a limit can therefore be too hopeful, by up to about 1 eV.", "The remaining notes are on the crystal's structure and ground state.", "At its size, the gap in r²SCAN is typically 20 to 40% too narrow, by our tests, and can be under half the real one."]}, "run_times": {"this_property": ["Our DFT code, r²SCAN single point (5 atoms, 144 k-points): 6 s on 4 vCPUs (AMD EPYC).", "Our DFT code, HSE06 single point with band energies (5 atoms, 196 k-points, bands at 1 k-point): 22 s on 16 vCPUs (AMD EPYC).", "Our DFT code, r²SCAN single point with band energies (5 atoms, 240 k-points, bands at 4 k-points): 5 s on 4 vCPUs (AMD EPYC).", "Our DFT code, r²SCAN DFPT Γ-point phonons, permittivity and Born charges with their ground state (5 atoms, 243 k-points, 1,125-point k-mesh for the density and further k-points of its own for the field's response): 39 s on 16 vCPUs (AMD EPYC).", "pydefect, finite-size charge corrections, 122 runs: 2 to 4 s each on 4 vCPUs (AMD EPYC), summing to 4.8 min.", "Its runs, timed or not, include those on the perfect crystal, and any on an element, but not those behind its hull of competing phases."]}}